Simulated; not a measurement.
{"title": "The residual resistivity of Mo (bcc) with Sn on sites of Mo, 3.0 for each 100 of all its sites", "composition, at.%": {"Mo": 97.0, "Sn": 3.0}, "the perfect crystal": "Mo (bcc), Im-3m (229)", "series": ["The residual resistivity of Mo (bcc) with Sn on sites of Mo", "The residual resistivity of Mo (bcc) with defects, about 3 for each 100 of all the crystal's sites", "The residual resistivity of metals with Sn on sites of the host, about 3 for each 100 of all the crystal's sites"], "method": "The Kubo–Greenwood formula, summed by our own script on the levels and velocities of plane-wave PAW DFT in VASP 6.6.1, in r²SCAN, PBEsol and LDA, all on structures that PBEsol relaxed at 400 eV on 2×2×2 k-points. Each method has one self-consistent run on each cell, on 8 other inequivalent k-points, at 400 eV, with a Gaussian smearing of 0.1 eV and the PBE PAW datasets Mo and Sn. The runs have no spin, and no moments were tried. A periodic cell conducts perfectly by itself, so each one's conductivity, as a mean over directions, was summed with an added scattering rate η of 0.1 to 0.5 eV (a Lorentzian's half width), and fitted to 1/(ρ + aη) + cη. The result is the cells' mean ρ, and the extrapolation is our own. The atoms are at rest, so it leaves out phonons, as well as grain boundaries, surfaces, spin–orbit coupling and localisation beyond the cell.", "structures found by": "Three supercells of different shapes each had 200 Mo sites. In each, 6 random Mo atoms were replaced by Sn. Each cell was shaken and relaxed on the learned potential PET-MAD, and PBEsol then relaxed its atoms and its cell. The disorder is frozen in, and wasn't annealed. We didn't calculate whether the crystal would hold so much, or would hold it in this form, so a real film may instead have other defects, clusters or a second phase.", "our tests": "We compared about 680 of our results with about 3 defects for each 100 sites, in PBEsol, with the dilute limit by another method and program, which they needn't match exactly. In hosts with ample carriers, about 530 defects with no spin gave a median of 0.99 times that limit, with four fifths between 0.78 and 1.22 times, and all between 0.3 and 2.5. Another 70 weak scatterers, whose limit is under 5 µΩ·cm, gave 0.8 to 2.3 times, and 34 that were run with spin 0.2 to 1.9. In semimetals and other hosts with few carriers, 46 gave 0.1 to 3.3 times. That leaves out the cases that we call unresolved and ten whose guests lay in another place, and no larger amount was compared. The functionals share these errors, so their spread is no bound on them.", "lab check": "This method narrowly passed its lab check on crystals. r²SCAN (or PBEsol, for three with moments) was off by a factor of 1.32 on average, where our limit for passing is 1.35, against the measured residual resistivities of 21 crystals with 2 to 26% of vacancies or solutes. It gave 0.6 to 1.3 times the measured value, but 3.5 times for one nitride whose perfect crystal is unstable. It put in the right order all ten pairs that differ only in amount, and whose measured values differ by over 20%. None had interstitials or exchanged atoms, and none was of NiAl, TiN, Ru, Mo, Rh or Ir.", "results": {"r²SCAN": {"the residual resistivity, in µΩ·cm": 22.9, "the same from each cell alone, µΩ·cm": [24.4, 22.1, 22.3], "the same from η of 0.2 to 0.6 eV, µΩ·cm": 24.8, "the same for the perfect crystal, which should give zero, µΩ·cm": 0.1, "states at the Fermi level, per eV and atom": 0.52, "the perfect crystal's states there": 0.52}, "PBEsol": {"the residual resistivity, in µΩ·cm": 22.3, "the same from each cell alone, µΩ·cm": [24.3, 21.3, 21.5], "the same from η of 0.2 to 0.6 eV, µΩ·cm": 24.1, "the same for the perfect crystal, which should give zero, µΩ·cm": 0.1, "states at the Fermi level, per eV and atom": 0.56, "the perfect crystal's states there": 0.57}, "LDA": {"the residual resistivity, in µΩ·cm": 22.1, "the same from each cell alone, µΩ·cm": [24.0, 20.9, 21.3], "the same from η of 0.2 to 0.6 eV, µΩ·cm": 23.8, "the same for the perfect crystal, which should give zero, µΩ·cm": 0.1, "states at the Fermi level, per eV and atom": 0.57, "the perfect crystal's states there": 0.57}}, "the methods' range, as % of their mean": 4, "the resistivity over the number of defects for each 100 of all the sites, µΩ·cm": {"r²SCAN": 7.6, "PBEsol": 7.4, "LDA": 7.4}, "each element's rough share of the states at the Fermi level within the atoms' spheres, in r²SCAN, %": {"Mo": 99, "Sn": 1}, "the relaxed cells, in PBEsol": {"density, g/cm³": 10.5, "the perfect crystal's density, g/cm³": 10.5, "swelling over the perfect crystal with as many sites, % by volume (unsure by 0.5 points or more)": 0.8, "the largest principal strain of any cell against the perfect crystal, at equal volumes, % (unsure by up to 2 points)": 0.1, "rms move of the atoms from their sites, Å": 0.04, "shortest and typical distance from an atom of the first element to the nearest of the second, Å": {"Sn–Sn": [2.88, 5.31], "Sn–Mo": [2.72, 2.77], "Mo–Mo": [2.58, 2.68]}}, "the first cell": {"vectors, Å": [[-3.128, -6.258, -12.521], [3.13, -12.516, 6.26], [-14.092, -1.564, 4.7]], "atoms, Å": [["Mo", -9.44, -18.75, -3.11], ["Mo", -7.82, -17.2, -4.72], ["Mo", -6.26, -15.64, -6.25], ["Mo", -6.21, -18.72, -3.1], ["Mo", -4.68, -17.2, -4.7], ["Mo", -3.13, -15.64, -6.26], ["Mo", -1.57, -14.08, -7.82], ["Mo", -1.56, -17.21, -4.7], ["Mo", -14.09, -14.08, -4.68], ["Mo", -12.53, -12.53, -6.23], ["Mo", -14.1, -17.21, -1.56], ["Mo", -12.54, -15.65, -3.14], ["Mo", -10.97, -14.09, -4.7], ["Mo", -9.43, -12.56, -6.3], ["Mo", -7.81, -10.95, -7.81], ["Mo", -6.26, -9.39, -9.4], ["Mo", -4.7, -7.83, -10.95], ["Mo", -12.54, -18.79, 0.01], ["Mo", -11.0, -17.24, -1.6], ["Mo", -9.4, -15.65, -3.12], ["Mo", -7.82, -14.09, -4.69], ["Mo", -6.21, -12.56, -6.29], ["Mo", -4.68, -10.95, -7.84], ["Mo", -3.13, -9.39, -9.38], ["Mo", -7.78, -17.23, -1.6], ["Mo", -6.26, -15.64, -3.14], ["Mo", -4.68, -14.09, -4.7], ["Mo", -3.11, -12.52, -6.25], ["Mo", -1.56, -10.95, -7.84], ["Mo", -4.68, -17.21, -1.56], ["Mo", -3.14, -15.64, -3.13], ["Mo", -1.56, -14.08, -4.69], ["Mo", -0.01, -15.64, -3.13], ["Mo", -15.67, -9.38, -6.22], ["Mo", -14.14, -7.79, -7.77], ["Mo", -14.08, -10.95, -4.67], ["Mo", -12.54, -9.37, -6.25], ["Mo", -10.92, -7.79, -7.79], ["Mo", -14.09, -14.08, -1.56], ["Mo", -12.54, -12.52, -3.12], ["Mo", -10.95, -10.96, -4.67], ["Mo", -9.44, -9.34, -6.28], ["Mo", -7.81, -7.81, -7.83], ["Mo", -6.25, -6.25, -9.38], ["Mo", -12.53, -15.65, 0.01], ["Mo", -11.0, -14.04, -1.6], ["Mo", -9.44, -12.55, -3.1], ["Mo", -6.22, -9.34, -6.31], ["Mo", -4.7, -7.82, -7.83], ["Mo", -3.12, -6.26, -9.39], ["Mo", -11.0, -17.26, 1.61], ["Mo", -7.78, -14.05, -1.59], ["Mo", -6.22, -12.55, -3.1], ["Mo", -4.7, -10.94, -4.69], ["Mo", -3.13, -9.39, -6.26], ["Mo", -1.57, -7.82, -7.81], ["Mo", -7.78, -17.25, 1.61], ["Mo", -6.27, -15.66, 0.0], ["Mo", -4.68, -14.1, -1.57], ["Mo", -3.12, -12.51, -3.13], ["Mo", -1.57, -10.95, -4.7], ["Mo", -3.13, -15.65, 0.01], ["Mo", -1.57, -14.09, -1.57], ["Mo", -0.01, -12.52, -3.13], ["Mo", 0.01, -15.65, 0.0], ["Mo", -14.09, -7.83, -4.68], ["Mo", -12.53, -6.24, -6.24], ["Mo", -14.09, -10.96, -1.56], ["Mo", -12.54, -9.4, -3.14], ["Mo", -10.96, -7.82, -4.69], ["Mo", -9.38, -6.26, -6.25], ["Mo", -12.54, -12.51, 0.01], ["Mo", -10.97, -10.94, -1.55], ["Mo", -9.44, -9.34, -3.08], ["Mo", -7.82, -7.83, -4.69], ["Mo", -6.27, -6.25, -6.26], ["Mo", -4.7, -4.69, -7.82], ["Mo", -12.54, -15.64, 3.16], ["Mo", -11.01, -14.04, 1.61], ["Mo", -9.41, -12.53, 0.01], ["Mo", -7.83, -10.95, -1.59], ["Mo", -6.21, -9.35, -3.1], ["Mo", -4.68, -7.81, -4.7], ["Mo", -3.14, -6.27, -6.26], ["Mo", -9.4, -15.65, 3.12], ["Mo", -7.79, -14.05, 1.61], ["Mo", -6.3, -12.55, -0.03], ["Mo", -4.68, -10.96, -1.54], ["Mo", -3.12, -9.39, -3.14], ["Mo", -1.57, -7.83, -4.69], ["Mo", -6.25, -15.65, 3.14], ["Mo", -4.68, -14.07, 1.57], ["Mo", -3.09, -12.55, -0.04], ["Mo", -1.55, -10.96, -1.58], ["Mo", -14.09, -10.96, 1.57], ["Mo", -1.55, -14.09, 1.56], ["Mo", 0.01, -12.51, -0.01], ["Mo", 1.56, -14.08, 1.57], ["Mo", -15.66, -6.26, -3.13], ["Mo", -14.09, -7.83, -1.58], ["Mo", -12.53, -6.27, -3.1], ["Mo", -12.53, -9.39, -0.01], ["Mo", -10.96, -7.81, -1.56], ["Mo", -9.4, -6.25, -3.13], ["Mo", -7.81, -4.69, -4.7], ["Mo", -12.53, -12.5, 3.14], ["Mo", -10.95, -10.95, 1.57], ["Mo", -9.4, -9.41, 0.0], ["Mo", -7.83, -7.81, -1.55], ["Mo", -6.27, -6.25, -3.12], ["Mo", -4.69, -4.69, -4.69], ["Mo", -10.96, -14.08, 4.71], ["Mo", -9.4, -12.51, 3.15], ["Mo", -7.82, -10.94, 1.56], ["Mo", -6.31, -9.34, -0.03], ["Mo", -4.69, -7.81, -1.58], ["Mo", -3.14, -6.26, -3.13], ["Mo", -1.57, -4.69, -4.71], ["Mo", -9.42, -15.64, 6.24], ["Mo", -7.83, -14.08, 4.69], ["Mo", -6.3, -12.55, 3.16], ["Mo", -3.09, -9.34, -0.04], ["Mo", -1.58, -7.84, -1.57], ["Mo", -4.68, -14.08, 4.7], ["Mo", -3.09, -12.56, 3.16], ["Mo", -1.57, -10.95, 1.57], ["Mo", 0.01, -9.39, 0.0], ["Mo", -1.54, -14.08, 4.68], ["Mo", 0.01, -12.52, 3.12], ["Mo", 1.56, -10.96, 1.56], ["Mo", -14.09, -4.7, -1.56], ["Mo", -14.13, -7.86, 1.52], ["Mo", -12.53, -6.26, 0.01], ["Mo", -10.96, -4.69, -1.58], ["Mo", -12.54, -9.38, 3.13], ["Mo", -10.91, -7.87, 1.52], ["Mo", -9.39, -6.28, -0.02], ["Mo", -7.82, -4.7, -1.58], ["Mo", -6.26, -3.14, -3.14], ["Mo", -10.96, -10.96, 4.69], ["Mo", -9.41, -9.38, 3.13], ["Mo", -7.83, -7.81, 1.57], ["Mo", -6.26, -6.26, 0.0], ["Mo", -4.69, -4.69, -1.57], ["Mo", -3.14, -3.13, -3.13], ["Mo", -10.97, -14.08, 7.82], ["Mo", -9.41, -12.51, 6.27], ["Mo", -7.84, -10.95, 4.7], ["Mo", -6.31, -9.35, 3.18], ["Mo", -4.69, -7.83, 1.56], ["Mo", -3.14, -6.24, 0.0], ["Mo", -1.56, -4.7, -1.56], ["Mo", -7.87, -14.04, 7.79], ["Mo", -6.3, -12.47, 6.21], ["Mo", -4.69, -10.93, 4.67], ["Mo", -3.09, -9.35, 3.18], ["Mo", -1.56, -7.81, 1.57], ["Mo", -0.04, -6.3, 0.05], ["Mo", -3.07, -12.45, 6.21], ["Mo", -1.54, -10.94, 4.7], ["Mo", 0.02, -9.39, 3.12], ["Mo", 0.01, -12.51, 6.26], ["Mo", 1.57, -10.95, 4.69], ["Mo", -14.14, -4.65, 1.52], ["Mo", -10.97, -4.7, 1.47], ["Mo", -9.43, -3.17, -0.04], ["Mo", -12.53, -9.4, 6.28], ["Mo", -10.91, -7.88, 4.75], ["Mo", -9.41, -6.25, 3.14], ["Mo", -7.78, -4.73, 1.53], ["Mo", -6.21, -3.16, -0.06], ["Mo", -10.95, -10.95, 7.83], ["Mo", -9.39, -9.4, 6.27], ["Mo", -7.82, -7.84, 4.7], ["Mo", -6.27, -6.26, 3.12], ["Mo", -4.68, -4.72, 1.58], ["Mo", -3.13, -3.13, 0.0], ["Mo", -1.57, -1.55, -1.57], ["Mo", -9.42, -12.52, 9.4], ["Mo", -7.83, -10.94, 7.83], ["Mo", -6.27, -9.38, 6.28], ["Mo", -4.69, -7.81, 4.7], ["Mo", -3.14, -6.25, 3.13], ["Mo", -1.58, -4.69, 1.57], ["Mo", -0.05, -3.09, 0.04], ["Mo", -1.56, -7.82, 4.69], ["Mo", -0.01, -6.26, 3.15], ["Mo", -12.53, -3.14, 3.14], ["Mo", -12.54, -6.26, 6.27], ["Mo", -10.98, -4.71, 4.82], ["Mo", -7.8, -4.75, 4.75], ["Mo", -6.22, -3.16, 3.15], ["Mo", -4.69, -1.57, 1.55], ["Mo", -0.01, -18.77, -6.26], ["Sn", -7.83, -10.95, -4.7], ["Sn", -9.4, -15.65, 0.01], ["Sn", -4.7, -10.94, 1.57], ["Sn", -12.53, -6.27, 3.14], ["Sn", -9.44, -3.18, 3.18], ["Sn", -7.78, -1.51, 1.52]]}, "run_times": ["relaxations with the learned potential PET-MAD, and not DFT, 4 runs (200 atoms): 23 to 41 s each on 4 vCPUs (AMD EPYC).", "PBEsol relaxation, in VASP, 8 runs (200 atoms): 303 to 1,980 s each on 32 vCPUs (AMD EPYC).", "r²SCAN single point with optical matrix elements, in VASP, 6 runs (200 atoms): 2,001 to 2,820 s each on 32 vCPUs (AMD EPYC, Intel Xeon).", "PBEsol single point with optical matrix elements, in VASP, 6 runs (200 atoms): 1,168 to 2,400 s each on 32 vCPUs (AMD EPYC, Intel Xeon).", "LDA single point with optical matrix elements, in VASP, 6 runs (200 atoms): 1,130 to 2,623 s each on 32 vCPUs (AMD EPYC)."]}